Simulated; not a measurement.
{"formula": "Bi3MnS6", "space_group": "P2_1/m", "property": "band gap and magnetic moments under pressure", "method": {"name": "r²SCAN, from cells of slightly less and more volume with the shape and atoms relaxed, at 0 K", "program": "dft", "known_error": "In our tests of r²SCAN on nine mostly stiff crystals without moments, the gap's dE/d ln V was on average 1.0 eV from the measured one and its dE/dP 7 meV per GPa, though a soft crystal's error per GPa can be many times that, and those tests say nothing of a magnet's slopes."}, "notes": ["The slopes leave out spin–orbit coupling, which can change them.", "The remaining notes are on the crystal's structure and ground state.", "r²SCAN can choose the wrong magnetic order, or give one to a crystal that really has none."], "caution": "Some of these results are doubtful; see the notes after them.", "structure": {"cell": {"a": 9.739, "b": 3.939, "c": 13.117, "beta": 100.57}, "sites": [["Bi", "2e", 0.1162, 0.25, 0.1189], ["Bi", "2e", 0.3745, 0.25, 0.8719], ["Bi", "2e", 0.654, 0.25, 0.4273], ["Mn", "2e", 0.0228, 0.25, 0.617], ["S", "2e", 0.1266, 0.25, 0.472], ["S", "2e", 0.4388, 0.25, 0.0938], ["S", "2e", 0.488, 0.25, 0.6798], ["S", "2e", 0.8242, 0.25, 0.3012], ["S", "2e", 0.8488, 0.25, 0.0406], ["S", "2e", 0.8823, 0.25, 0.7407]], "relaxed_in": "r²SCAN", "starting_structure": "a calculated one from the Alexandria database"}, "values": {"gap_slope_with_pressure_meV_per_GPa": 12.1, "gap_slope_with_log_volume_eV": -0.36, "least_direct_gap_slope_with_log_volume_eV": -0.41, "log_moment_slope_with_log_volume": 0.14, "hydrostatic_bulk_modulus_GPa": 29.5}, "ground_state": {"method": "r²SCAN", "program": "dft", "energy_above_hull_meV_per_atom": 62, "band_gap_eV": 0.63, "band_gap_with_spin_orbit_eV": 0.57, "magnetic_order": "antiferromagnetic"}, "notes_on_the_results": {"notes": ["With 2% less and more volume (steps of 0.02 in ln V), and the shape and atoms relaxed, in the same magnetic order, the pressure changes by +0.66 and −0.52 GPa, which is a bulk modulus of 29.5 GPa. Each 1% of volume changes a by 0.57%, b by 0.17% and c by 0.32%, and the angles too.", "The r²SCAN gap changes by +8 meV when squeezed and by −6 meV when stretched, so dE/d ln V is −0.36 eV and dE/dP is 12.1 meV per GPa.", "The least direct gap changes by +9 meV when squeezed and by −8 meV when stretched, so its dE/d ln V is −0.41 eV and its dE/dP is 14.0 meV per GPa.", "The integral of the spin density's size, which is 0.44 μB per atom, changes by −0.29% when squeezed and by +0.27% when stretched, so d ln m/d ln V is 0.14.", "Its elastic constants didn't settle whether the structure is mechanically stable, and these results are for it with its symmetry kept.", "A slope of under 1 eV in the volume is within the method's error, so even its sign is unsure.", "The remaining notes are on the crystal's structure and ground state.", "Without a U, the gap in r²SCAN of a compound with moments on an open d shell can be several times too narrow."]}, "run_times": {"this_property": ["r²SCAN relaxation in a fixed cell, 9 runs (20 atoms, 84 k-points, spin-polarised): from 59 s (4 steps) to 2.5 min (7 steps) on 16 vCPUs (AMD EPYC), summing to 15 min.", "r²SCAN single point with band energies, 3 runs (20 atoms, 84 k-points, spin-polarised): from 55 s (bands at 55 k-points) to 77 s (bands at 53 k-points) on 16 vCPUs (AMD EPYC), summing to 3.3 min.", "Together these used 4.9 vCPU-hours."]}}